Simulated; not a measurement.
{"formula": "GaAl3O6", "space_group": "R-3", "property": "point defect", "of": {"defect": "O vacancy", "site": ["O", "18f", 0.0011, 0.3114, 0.1259]}, "method": {"name": "r²SCAN supercell at one k-point, searched from several starting structures in PBEsol, corrected for its size, and set against HSE06's band edges", "program": "VASP 6.6.1, with our DFT code for the band edges and the permittivity, and pydefect 0.10.1 for the correction", "known_error": "Seven anion vacancies' levels were 0.6 eV from measured ones on average; formation energies were 0.5 eV off for Schottky and Frenkel pairs, nearly all in halides, and a like calculation of neutral oxygen vacancies was 0.8 eV off."}, "notes": ["The remaining notes are on the crystal's structure and ground state.", "The gap in r²SCAN is typically 20 to 30% too narrow, by our tests."], "caution": "Some of these results are doubtful; see the notes after them.", "values": {"host_band_gap_eV": 6.88, "stable_charges": [2, 1, 0], "further_charges_may_be_stable": true, "transition_levels": [{"charges": "+2/+1", "above_valence_band_eV": 3.6, "below_conduction_band_eV": 3.28}, {"charges": "+1/0", "above_valence_band_eV": 4.05, "below_conduction_band_eV": 2.83}], "formation_energy_with_fermi_level_at_valence_band_top_eV": {"+2": -3.9, "+1": -0.3, "0": 3.75}, "formation_energy_with_fermi_level_in_mid_gap_eV": 2.98, "growth_for_these_energies": {"favours_the_defect": "most", "chemical_potentials_from_elements_at_0_K_eV": {"O": -3.36}, "in_equilibrium_with": ["the phases into which the crystal would decompose, in its place", "solid Al₂O₃ from the Materials Project", "solid GaO from our own calculations"]}, "opposite_growth": {"chemical_potentials_from_elements_at_0_K_eV": {"O": -1.1}, "in_equilibrium_with": ["the phases into which the crystal would decompose, in its place", "O₂ gas at 1000 K and 1 bar"], "adds_to_formation_energy_eV": 2.26}, "unpaired_electrons": {"+2": 0, "+1": 1, "0": 0}, "capture_of_a_carrier": {"charge_before": 1, "captures": "hole", "zero_phonon_line_eV": 3.6, "relaxation_energy_eV": 1.54, "mean_phonon_energy_meV": 66, "huang_rhys_factor": 23.4, "classical_barrier_to_nonradiative_capture_eV": 0.69, "emission_peak_if_radiative_eV": 2.06, "emission_width_at_300_K_eV": 0.81}}, "structure": {"cell": {"a": 4.816, "c": 26.233}, "sites": [["Ga", "6c", 0, 0, 0.0722], ["Al", "6c", 0, 0, 0.1751], ["Al", "6c", 0, 0, 0.3246], ["Al", "6c", 0, 0, 0.4272], ["O", "18f", 0.0011, 0.3114, 0.1259], ["O", "18f", 0.0115, 0.7051, 0.3746]], "relaxed_in": "r²SCAN", "starting_structure": "an ordered model of a disordered alloy, made by putting other elements into a structure from the Materials Project or the Crystallography Open Database and relaxing it with the learned potential PET-OMat"}, "ground_state": {"method": "r²SCAN", "program": "our DFT code", "energy_above_hull_meV_per_atom": 13, "magnetic_order": "none"}, "notes_on_the_results": {"notes": ["Charges from +2 to 0 were calculated, in a supercell of 80 atoms whose images lie 9.6 Å apart. There, at one mean-value k-point, away from Γ, VASP relaxed seven defect structures with PBEsol, and then, with r²SCAN, the best at each charge that the defect held. A relaxation stops, often at its first step in the second functional, once it is predicted to gain under 4 meV more in the first or 8 meV in the second, and that gain is counted. One that runs out of steps may have up to 50 meV left. The size correction (after Kumagai and Oba) uses a static permittivity of 10.0 to 12.8 by axis. Of two sites it is on the one that is lowest at a charge of +2, by 0.15 eV in PBEsol. Its other charges were started only there, and on another site its levels may differ.", "Aligned by the mean electrostatic potential, HSE06's valence-band top lies 0.87 eV below r²SCAN's, and its conduction-band bottom 0.18 eV above r²SCAN's, whose gap is 5.83 eV with the supercell's settings. Unless it is said below, a deep level stays put while those edges move, so its depth changes by that edge's shift.", "At a charge of +2, its 3 nearest Al (at first 1.86 to 1.98 Å away) move about 0.3 Å outwards, and its nearest Ga (at first 2.06 Å away) moves about 0.15 Å outwards. At a charge of +1, with one unpaired electron and 66% of the atoms' spin on one Ga, five O and two Al, its 3 nearest Al (at first 1.86 to 1.98 Å away) move about 0.15 Å outwards, and its nearest Ga (at first 2.06 Å away) moves by under 0.05 Å on average. At a charge of 0, its 3 nearest Al (at first 1.86 to 1.98 Å away) move by under 0.05 Å on average, and its nearest Ga (at first 2.06 Å away) moves about 0.2 Å inwards.", "These energies put the crystal 13 meV per atom above its competing phases of other formulas, which is within the functional's error, so it is taken as level with them, which narrows the chemical potentials' range or fixes them.", "At a charge of +1 the defect can capture a hole from the valence-band top, which frees 3.60 eV. The atoms then move, by 2.1 amu^½ Å in mass-weighted distance, and give 1.54 eV to phonons, so the emission peaks at 2.06 eV. Of that relaxation, 0.49 eV is the correction for the cell's size, mostly for the ions' polarisation beyond it. The motion and its forces are only those within the cell. By the forces that set off that motion, the phonons' mean energy is 66 meV, and so the Huang–Rhys factor is 23. That makes the band 0.75 eV wide at half its height in the cold, and 0.81 eV at 300 K. The two states' parabolas cross 0.69 eV up, which is the classical barrier to capture without light. Any error in HSE06's gap passes into these energies. Stiff modes rule the phonons' mean energy, so the Huang–Rhys factor is a lower bound. The hole is taken from its band's edge, though by this method it first traps itself in this crystal, by 0.88 eV, which would lower the zero-phonon line by as much. In our tests in GaN, this method's emission peaks were 0.15 to 0.9 eV too low.", "No run was made at a negative charge, since the search stops where PBEsol shows no level of the defect's own for more electrons, so such a state isn't ruled out.", "A separate search, for the crystal's neutral vacancies, which our DFT code relaxed from a learned potential's guesses, found this defect lower, with a formation energy at the valence-band top of 2.77 eV at a charge of 0, though perhaps on another site. So a stable charge or a level may be missing or wrong here.", "O₂ is taken as no richer than at 1000 K and 1 bar, and all else is at 0 K. With the Fermi level less than 1.95 eV above the valence-band top its energy is below zero, so it would form until it had pushed the Fermi level back.", "HSE06 often makes so wide a gap too narrow, by a few tenths of an eV or, in the widest, by over 2 eV, so levels may lie further from one edge or both than is given, and one just inside the true gap may be missed. The edges' error also passes into the formation energies of charged states, and of those with a shallow or localised carrier."]}, "run_times": {"this_property": ["Our DFT code, r²SCAN single point (20 atoms, 50 k-points): 4 s on 4 vCPUs (AMD EPYC 9R45).", "Our DFT code, HSE06 single point with band energies (20 atoms, 32 k-points, bands at 1 k-point): 32 s on 16 vCPUs (AMD EPYC).", "Our DFT code, r²SCAN single point with band energies (20 atoms, 108 k-points, bands at 4 k-points): 10 s on 4 vCPUs (AMD EPYC).", "Our DFT code, r²SCAN DFPT Γ-point phonons, permittivity and Born charges with their ground state (20 atoms, 50 k-points, 50-point k-mesh for the density and further k-points of its own for the field's response): 23 s on 16 vCPUs (AMD EPYC).", "pydefect, finite-size charge corrections, 9 runs: 2 s each on 4 vCPUs (Intel Xeon), summing to 18 s.", "Its runs, timed or not, include those on the perfect crystal, and any on an element, but not those behind its hull of competing phases."]}}